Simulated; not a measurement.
{"formula": "PdP4F12", "space_group": "I-43m", "property": "relaxed structure and formation energy", "method": {"name": "r²SCAN+rVV10", "program": "dft", "known_error": "On crystals of molecules or chains in our tests, it missed measured formation enthalpies by 0.07 eV per atom and volumes by 3% on average; but in 131 F-rich crystals, r²SCAN+rVV10, mostly without a U, made every volume smaller than the measured one, by 6% on average. Its competing phases and elements may have used any of our builds. Put on one zero, their energies agreed within 0.13 meV per atom in nine of ten, but about one magnetic run in fifty ended in another state."}, "notes": ["The hull is built from a list of measured and predicted phases of these elements, in the same method. Most of those were relaxed by a learned potential and then loosely by DFT, which in a few left the potential's cell as it was.", "In our tests the cohesive energies of 22 transition metals missed by 0.4 eV per atom on average, and a compound carries its elements' errors in proportion.", "The cohesive energy is relative to free atoms, and not to free molecules.", "The formation energy is relative to fcc Pd (ferromagnetic in r²SCAN+rVV10, unlike the real metal; the moments lower that metal by about 10 meV per Pd atom), black P (measured enthalpies usually start from red P or else from white P, which lies higher) and F₂ molecules.", "Our list of phases has no other structure of this formula, so none was compared.", "In a crystal of molecules, the gap in r²SCAN+rVV10 was typically 35 to 45% narrower than by G₀W₀ in our tests."], "values": {"formation_energy_eV_per_atom": -2.458, "energy_above_hull_meV_per_atom": 13, "cohesive_energy_eV_per_atom": 4.18, "band_gap_eV": 5.05, "gap_is_direct": true, "least_direct_gap_eV": 5.05, "density_g_per_cm3": 2.91, "volume_Å3_per_atom": 15.4, "magnetic_order": "none", "dimensions_of_bonding": 0, "is_polar": false, "nearest_neighbours_Å": {"P–F": 1.56, "Pd–P": 2.25}, "neighbours": {"Pd": "4 P at 2.25 Å [PdP₄ tetrahedron]", "P": "3 F at 1.56 Å and 1 Pd at 2.25 Å", "F": "1 P at 1.56 Å"}, "lowest_mixture_of_other_formulas": [{"formula": "PF5", "space_group": "P6_3/mmc", "share_of_atoms": 0.847, "formation_energy_eV_per_atom": -2.827, "structure_is_from": "the Materials Project"}, {"formula": "PdP2", "space_group": "C2/c", "share_of_atoms": 0.134, "formation_energy_eV_per_atom": -0.493, "structure_is_from": "the Materials Project"}, {"formula": "Pd3P", "space_group": "Pnma", "share_of_atoms": 0.019, "formation_energy_eV_per_atom": -0.513, "structure_is_from": "the Materials Project"}], "energy_above_that_mixture_meV_per_atom": 13}, "structure": {"cell": {"a": 8.06}, "sites": [["Pd", "2a", 0, 0, 0], ["P", "8c", 0.1615, 0.1615, 0.1615], ["F", "24g", 0.1478, 0.1478, 0.3544]], "relaxed_in": "r²SCAN+rVV10", "before_relaxation": {"source": "a calculated one, made by putting other elements into a structure from the Materials Project or the Crystallography Open Database and relaxing it with the learned potential PET-OMat", "space_group": "I-43m", "cell": {"a": 8.618}, "sites": [["Pd", "2a", 0, 0, 0], ["P", "8c", 0.1538, 0.1538, 0.1538], ["F", "24g", 0.1409, 0.1409, 0.3367]]}}, "notes_on_the_results": {"notes": ["DFT reaches this structure both by itself and after a learned potential has taken the relaxation's first steps. No distortion of lower symmetry was looked for, except any that an order of spins or orbitals brings, so the crystal may be unstable against one.", "The strongest bonds, judged by their lengths, form separate PdP₄F₁₂ groups, and the shortest contact between those is F–F at 2.88 Å.", "No moments survive from a start with parallel spins.", "The band gap is direct, at N."]}, "run_times": {"relaxation_and_ground_state": ["r²SCAN+rVV10 single point, 2 runs (17 atoms, spin-polarised): 9 s (3×3×3 k-mesh) and 13 s (32 k-points) on 4 vCPUs (Intel Xeon 6975P-C).", "r²SCAN+rVV10 relaxation, 4 runs (17 atoms): from 8 s (3×3×3 k-mesh, 6 steps) to 18 s (32 k-points, 8 steps) on 4 vCPUs, summing to 49 s.", "r²SCAN+rVV10 single point with band energies, 2 runs (17 atoms, 32 k-points): 12 s (bands at 11 k-points) and 23 s (bands at 19 k-points) on 4 vCPUs.", "Together these used 7.1 vCPU-minutes."]}}